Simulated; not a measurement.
{"formula": "Cs2NaLuAt6", "space_group": "Fm-3m", "property": "effective masses", "method": {"name": "r²SCAN+rVV10 without spin–orbit coupling or phonons, as the bare bands' conductivity masses, averaged over each edge's carriers at 300 K", "program": "The DFT code and BoltzTraP2 26.3.1", "known_error": "Without spin–orbit coupling, masses in compounds of Tl, Pb, Bi, Po or At can be far off, and in our tests on two lead chalcogenides were about four times the measured ones or more."}, "notes": ["The distance to the next band is the least at one k-point, among the states within 0.1 eV of the edge.", "Spin–orbit coupling on its heavy atoms can change the masses markedly.", "Spin–orbit coupling splits a degenerate valence top, and in our tests on nine cubic crystals made the holes' density-of-states mass 1.8 times lighter.", "The remaining notes are on the crystal's structure and ground state.", "Nearly all the compounds of At from which the hull is built are copies of like elements' compounds, so a missing competing phase is likelier than usual.", "Spin–orbit coupling, left out unless a result names it, is strong in At. In our r²SCAN tests it raised four astatides' formation energies by 0.2 eV per At atom, lowered KAtF₄'s by as much, and narrowed the astatides' gaps by up to 0.9 eV.", "The gap in r²SCAN+rVV10 is typically 20 to 30% too narrow, by our tests.", "With spin–orbit coupling a gap in r²SCAN+rVV10 is usually too narrow, so it needn't be nearer the real one than the gap without."], "values": {"electron_mass_mₑ": 0.24, "electron_density_of_states_mass_mₑ": 0.22, "effective_density_of_conduction_states_at_300_K_per_cm3": 2.6e+18, "conduction_bottom_at": "Γ", "distance_to_the_next_conduction_band_eV": 0.11, "hole_mass_mₑ": 1.1, "hole_density_of_states_mass_mₑ": 4.3, "effective_density_of_valence_states_at_300_K_per_cm3": 2.3e+20, "valence_top_at": "Γ", "distance_to_the_next_valence_band_eV": 0.0}, "structure": {"cell": {"a": 12.348}, "sites": [["Cs", "8c", 0.25, 0.25, 0.25], ["Na", "4a", 0, 0, 0], ["Lu", "4b", 0.5, 0.5, 0.5], ["At", "24e", 0.2543, 0, 0]], "relaxed_in": "r²SCAN+rVV10", "starting_structure": "a guess, made by putting other elements into another crystal's structure, with its cell estimated from like compounds, by learned potentials and a fit to DFT's volumes"}, "ground_state": {"method": "r²SCAN+rVV10", "program": "dft", "energy_above_hull_meV_per_atom": 25, "magnetic_order": "none"}, "notes_on_the_results": {"notes": ["Three bands meet at the valence top, to within 5 meV."]}, "run_times": {"this_property": ["r²SCAN+rVV10 single point with band energies (10 atoms, 3×3×3 k-mesh, bands at 10 k-points): 12 s on 4 vCPUs (AMD EPYC).", "r²SCAN+rVV10 single point with band energies, 5 runs (10 atoms, 3×3×3 k-mesh): from 11 s (bands at 61 k-points) to 53 s (bands at 145 k-points) on 16 vCPUs, summing to 3.5 min.", "BoltzTraP2, band interpolation and Boltzmann transport (10 atoms, 10 bands, 236 irreducible k-points): 7 s on 4 vCPUs (Intel Xeon).", "Together these used 56 vCPU-minutes."]}}